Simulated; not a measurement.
{"formula": "SrGa2O(BO3)2", "space_group": "R32", "property": "Seebeck coefficient against doping and temperature", "of": {"carriers": "holes"}, "method": {"name": "Boltzmann equation at a constant relaxation time, on HSE06's bands with spin–orbit coupling, as our own script fitted them to its levels and r²SCAN's", "program": "The DFT code and BoltzTraP2 26.3.1", "known_error": "In our only tests with gaps over 1 eV in r²SCAN, on three oxides and TiCoSb, whose gaps reach 2.2 eV, it fell short of all 14 measured coefficients, typically by a third. Our checks add no k-points between the lines that a note describes, so a value can occasionally be off by several times what they show, above all where many bands cross near an edge, as in a supercell."}, "notes": ["Each mass is that of one parabolic band with as many holes and the same conductivity or Seebeck coefficient.", "The values without an axis are for grains of all orientations side by side.", "While one sign of carrier conducts, the coefficient depends on how the relaxation time changes with energy, and not on its length. The second set of values has scattering in proportion to the density of states, which in doped crystals missed measurements by more, nearly always falling short, and sometimes had the wrong sign.", "Doping only moves the Fermi level in the static crystal's bands, which is crude at 10²¹ per cm³. Phonon drag and polarons are left out, and whether the crystal can be so doped or so heated isn't calculated.", "The remaining notes are on the crystal's structure and ground state.", "The gap in r²SCAN is typically 20 to 30% too narrow, by our tests."], "caution": "Some of these results are doubtful; see the notes after them.", "values": {"net_doping_per_cm3": [1e+18, 1e+19, 1e+20, 1e+21], "seebeck_coefficient_microvolt_per_K": {"300 K": [812, 613, 415, 214], "600 K": [844, 645, 447, 246], "900 K": [856, 657, 459, 258]}, "seebeck_coefficient_with_scattering_by_density_of_states_microvolt_per_K": {"300 K": [796, 598, 399, 202], "600 K": [841, 642, 444, 244], "900 K": [857, 659, 460, 260]}, "seebeck_coefficient_by_axis_microvolt_per_K": {"a": {"300 K": [816, 618, 419, 220], "600 K": [851, 652, 454, 253], "900 K": [863, 665, 466, 265]}, "c": {"300 K": [809, 611, 412, 211], "600 K": [839, 641, 442, 241], "900 K": [851, 652, 454, 252]}}, "conductivity_over_relaxation_time_1e18_per_ohm_m_s": {"300 K": [0.0013, 0.013, 0.13, 1.2], "600 K": [0.00068, 0.0068, 0.067, 0.63], "900 K": [0.00045, 0.0045, 0.045, 0.43]}, "conductivity_over_relaxation_time_by_axis_1e18_per_ohm_m_s": {"a": {"300 K": [0.00075, 0.0075, 0.074, 0.68], "600 K": [0.0004, 0.004, 0.04, 0.38], "900 K": [0.00028, 0.0028, 0.028, 0.26]}, "c": {"300 K": [0.0025, 0.025, 0.25, 2.3], "600 K": [0.0012, 0.012, 0.12, 1.1], "900 K": [0.0008, 0.008, 0.079, 0.75]}}, "fermi_level_below_the_valence_band_top_eV": {"300 K": [-0.21, -0.15, -0.09, -0.03], "600 K": [-0.46, -0.34, -0.22, -0.1], "900 K": [-0.71, -0.53, -0.35, -0.17]}, "conductivity_mass_in_electron_masses": {"300 K": [21, 21, 21, 23], "600 K": [42, 42, 42, 44], "900 K": [62, 62, 63, 66]}, "seebeck_mass_in_electron_masses": {"300 K": [12, 12, 12, 11], "600 K": [7.5, 7.5, 7.5, 7.1], "900 K": [5.5, 5.5, 5.5, 5.2]}, "highest_power_factor_over_relaxation_time_1e10_W_per_m_K2_s": {"300 K": 5.6, "600 K": 3.8, "900 K": 2.8}, "doping_at_that_power_factor_per_cm3": {"300 K": 1e+21, "600 K": 1e+21, "900 K": 1e+21}, "seebeck_coefficient_at_that_power_factor_microvolt_per_K": {"300 K": 214, "600 K": 246, "900 K": 258}, "gap_of_these_bands_eV": 5.71}, "structure": {"cell": {"a": 4.938, "c": 24.954}, "sites": [["Sr", "3a", 0, 0, 0], ["Ga", "6c", 0, 0, 0.4301], ["B", "6c", 0, 0, 0.2659], ["O", "3b", 0, 0, 0.5], ["O", "18f", 0.0384, 0.7434, 0.2685]], "relaxed_in": "r²SCAN", "starting_structure": "a calculated one from the Alexandria database"}, "ground_state": {"method": "r²SCAN", "program": "dft", "energy_above_hull_meV_per_atom": 46, "magnetic_order": "none"}, "notes_on_the_results": {"notes": ["The holes are so heavy that they may hop rather than move in bands, which the calculation assumes.", "The bands are r²SCAN's, corrected by a fit to HSE06's own levels at 48 k-points. Near the edges the fit misses a point that is left out of it by about 1 meV, on average.", "The bands have a gap of 5.71 eV, against a gap of 4.53 eV in r²SCAN with spin–orbit coupling.", "Within 0.3 eV of their top, the valence bands have maxima at the zone-boundary point k = (0.5, 0, 0.5) (3 valleys), at Γ (one valley, 0.04 eV lower) and at the zone-boundary point k = (0, 0.5, 1) (one valley, in one spin–orbit branch, 0.09 eV lower). Here k is in the reciprocal axes of the conventional cell. Valleys with a barrier of under 15 meV between them count as one. Where the coupling parts the spins, a valley that is named for a point may lie beside it. Where two bands cross, the interpolation can make the crossing look like a valley.", "The sums count the calculated bands' states within 1.2 eV of the band edges, with BoltzTraP2's limit on the Fermi function's argument (fd._FD_XMAX) set to 60. For the second set, our script finds the mean squared velocity at each energy in bins of 0.005 meV, on up to eight randomly shifted k-meshes.", "BoltzTraP2 interpolated the bands from 239 k-points that symmetry leaves distinct, and misses further points near the edges by about 1 meV. The crystal's lattice planes lie up to 8.3 Å apart, so each k-point near a band edge was put on a line of 16 across the zone, at right angles to those planes. As a check, the sums were repeated with lines of half as many, and with a Fourier series that is smoother from one line to the next, each time with other random shifts. That changes the given tables of Seebeck coefficients and conductivities by 1% or less, with a coefficient's size taken as at least 86 μV/K and at most 500.", "The highest power factor is sought among the dopings of 10¹⁷ to 10²¹ per cm³ that give the coefficient the carriers' own sign, and leave the Fermi level within 0.5 eV of the gap. At 300, 600 and 900 K it is still rising at one of those limits.", "The remaining notes are on the crystal's structure and ground state.", "Another structure of this formula, a measured one (COD 6000027) in space group Cmcm, lies 40 meV per atom below the crystal."]}, "run_times": {"this_property": ["r²SCAN+SOC single point with band energies, 3 runs (12 atoms, 64 k-points): from 13 s (bands at 16 k-points) to 26 s (bands at 62 k-points) on 16 vCPUs (Intel Xeon), summing to 63 s.", "r²SCAN+SOC single point with band energies (12 atoms, 64 k-points, bands at 5 k-points): 24 s on 4 vCPUs (Intel Xeon).", "Gaussian-process model of a hybrid's correction to the bands, 3 runs: 1 to 3 s each on 4 vCPUs (AMD EPYC), summing to 6 s.", "HSE06+SOC single point with band energies, 2 runs (12 atoms, 25 k-points, light settings): 3.6 min (bands at 24 k-points) and 7.2 min (bands at 19 k-points) on 16 vCPUs (Intel Xeon).", "r²SCAN+SOC single point with band energies (12 atoms, 64 k-points, bands at 172 k-points): 51 s on 16 vCPUs (Intel Xeon).", "BoltzTraP2, band interpolation and Boltzmann transport, 3 runs (12 atoms, 16 bands): from 28 s to 33 s (both of those: 239 irreducible k-points) on 4 vCPUs (AMD EPYC), summing to 92 s.", "BoltzTraP2, band interpolation and search for valleys (12 atoms, 16 bands, 73 irreducible k-points): 4 s on 4 vCPUs (AMD EPYC).", "Together these used 3.5 vCPU-hours."]}}